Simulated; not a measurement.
{"formula": "Cd(OH)2", "space_group": "P-3m1", "property": "Bader charges", "method": {"name": "r²SCAN+rVV10, with Bader's analysis of the density", "program": "our DFT code", "known_error": "In our tests on over 100 crystals, our DFT code's and VASP's mean charges of an element differed by 0.01 e in the median, and by about 0.3 e at most, in perchlorates, where our DFT code's match a calculation with all the electrons."}, "notes": ["A Bader charge is not an oxidation state: in a salt it's usually smaller, and in an alloy it also counts how the atoms share the space.", "Our own script averages the atoms' charges, and gives any maximum of the density on a bond between two like atoms of a non-metal or metalloid to those atoms.", "The remaining notes are on the crystal's structure and ground state.", "The gap of an oxide of Zn, Cd, In or tetravalent Sn in r²SCAN+rVV10 is often half the real one."], "structure": {"cell": {"a": 3.502, "c": 4.568}, "sites": [["Cd", "1a", 0, 0, 0], ["O", "2d", "1/3", "2/3", 0.2418], ["H", "2d", "1/3", "2/3", 0.4532]], "relaxed_in": "r²SCAN+rVV10", "starting_structure": "a calculated one from the Materials Project"}, "values": {"mean_charges_e": {"Cd": 1.36, "O": -1.25, "H": 0.57}, "mean_basin_volumes_Å3": {"Cd": 14.7, "O": 14.6, "H": 2.3}}, "ground_state": {"method": "r²SCAN+rVV10", "program": "our DFT code", "energy_above_hull_meV_per_atom": 0, "magnetic_order": "none"}, "run_times": {"this_property": ["Our DFT code, r²SCAN+rVV10 single point with Bader charges (5 atoms, 864 k-points): 9 s on 4 vCPUs (Intel Xeon)."]}}